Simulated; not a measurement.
{"formula": "Sr3YbRhO6", "space_group": "R-3c", "property": "effective masses", "method": {"name": "r²SCAN without spin–orbit coupling or phonons, as the bare bands' conductivity masses, averaged over each edge's carriers at 300 K", "program": "The DFT code and BoltzTraP2 26.3.1"}, "notes": ["A carrier's mass is the harmonic mean over directions.", "The distance to the next band is the least at one k-point, among the states within 0.1 eV of the edge.", "Spin–orbit coupling on its heavy atoms can change the masses markedly.", "The moments are held in their order, which a real crystal may have lost at 300 K. Another order, even of nearly the same energy, can halve or double a heavy mass.", "Values are capped at 50 mₑ. A heavier mass is only rough, and the interpolation's noise can make it far too light.", "Coordinates of k are in the reciprocal axes of the conventional cell.", "The remaining notes are on the crystal's structure and ground state.", "r²SCAN binds trivalent Yb too weakly, by about 0.6 eV for each Yb atom beyond its usual error, and divalent YbCl₂ by 0.4, in our tests against measurement. It also puts Yb's filled 4f levels too high, which narrows the gap of a compound of divalent Yb or closes it.", "Beside the open 4f shell of trivalent Ce, Eu or Yb, the gap in r²SCAN usually opens at the 4f levels, and was 4 to 8 times too narrow in our tests on five oxides.", "r²SCAN can choose the wrong magnetic order, or give one to a crystal that really has none."], "caution": "Some of these results are doubtful; see the notes after them.", "values": {"electron_mass_mₑ": 43, "electron_masses_by_direction_mₑ": {"in the ab plane": "over 50", "along c": 18}, "electron_density_of_states_mass_mₑ": 27, "effective_density_of_conduction_states_at_300_K_per_cm3": 3.4e+21, "conduction_bottom_at": "near k = (0, 0, 0.67)", "distance_to_the_next_conduction_band_of_its_spin_eV": 2.07, "hole_mass_mₑ": 6.4, "hole_masses_by_direction_mₑ": {"in the ab plane": 5.5, "along c": 9.1}, "hole_density_of_states_mass_mₑ": 13, "effective_density_of_valence_states_at_300_K_per_cm3": 1.2e+21, "valence_top_at": "zone-boundary point k = (0.5, 0.5, 0)", "distance_to_the_next_valence_band_of_its_spin_eV": 0.0}, "structure": {"cell": {"a": 9.757, "c": 11.245}, "sites": [["Sr", "18e", 0.3692, 0, 0.25], ["Yb", "6a", 0, 0, 0.25], ["Rh", "6b", 0, 0, 0], ["O", "36f", 0.0228, 0.1781, 0.387]], "relaxed_in": "r²SCAN", "starting_structure": "a calculated one from the Materials Project"}, "ground_state": {"method": "r²SCAN", "program": "dft", "energy_above_hull_meV_per_atom": 0, "magnetic_order": "antiferromagnetic"}, "notes_on_the_results": {"notes": ["Electrons, whose edge lies at a point near k = (0, 0, 0.67): 140 mₑ in the ab plane and 17.8 along c, with a harmonic mean of 42.8. Their density-of-states mass, with all bands and valleys, is 26.6 mₑ. At the edge's own wavevector, the next band of its spin lies 2.18 eV higher. Among the states within 0.1 eV of the edge, that vertical distance falls to about 2.07 eV.", "HSE06 puts the conduction bottom at zone-boundary point k = (0.5, 0, 0.5), so the electrons' masses may differ from these.", "HSE06 puts the valence top at Γ, so the holes' masses may differ from these.", "The gap of these bands, 0.60 eV, is well under HSE06's, 3.63, so their edges may be other states than the real ones, or have other shapes."], "on_the_method": {"known_error": "We have no test on magnets or on bands as narrow as its electrons' and holes', whose masses depend strongly on the functional, and whose real carriers often hop as small polarons."}}, "run_times": {"this_property": ["r²SCAN single point with band energies, 6 runs (22 atoms, 128 k-points, spin-polarised): from 1.8 min (bands at 31 k-points) to 6.5 min (bands at 320 k-points) on 16 vCPUs (AMD EPYC), summing to 20 min.", "BoltzTraP2, band interpolation and Boltzmann transport (22 atoms, 18 bands, 199 irreducible k-points): 8 s on 4 vCPUs (AMD EPYC).", "Together these used 5.2 vCPU-hours."]}}